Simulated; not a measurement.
{"formula": "Ag6TaVS8", "space_group": "P-4m2", "property": "Seebeck coefficient against doping and temperature", "of": {"carriers": "holes"}, "method": {"name": "Boltzmann equation at a constant relaxation time, on HSE06's bands with spin–orbit coupling, as our own script fitted them to its levels and r²SCAN's", "program": "The DFT code and BoltzTraP2 26.3.1", "known_error": "In our tests on 16 doped crystals with gaps under 1 eV in r²SCAN, it missed 66 measured coefficients by 20 μV/K in the median, and nine in ten by under 70. Our checks add no k-points between the lines that a note describes, so a value can occasionally be off by several times what they show, above all where many bands cross near an edge, as in a supercell."}, "notes": ["Each mass is that of one parabolic band with as many holes and the same conductivity or Seebeck coefficient.", "The values without an axis are for grains of all orientations side by side.", "While one sign of carrier conducts, the coefficient depends on how the relaxation time changes with energy, and not on its length. The second set of values has scattering in proportion to the density of states, which in doped crystals missed measurements by more, nearly always falling short, and sometimes had the wrong sign.", "The highest power factor is sought among the dopings of 10¹⁷ to 10²¹ per cm³ that give the coefficient the carriers' own sign, and leave the Fermi level within 0.5 eV of the gap.", "Doping only moves the Fermi level in the static crystal's bands, which is crude at 10²¹ per cm³. Phonon drag and polarons are left out, and whether the crystal can be so doped or so heated isn't calculated.", "The remaining notes are on the crystal's structure and ground state.", "r²SCAN+rVV10 puts Cu's and Ag's filled d levels too high, so such a compound's gap is typically 0.6 to 1.1 eV too narrow, and can close."], "structure": {"cell": {"a": 8.437, "c": 5.973}, "sites": [["Ag", "1a", 0, 0, 0], ["Ag", "1b", 0.5, 0.5, 0], ["Ag", "4i", 0.2479, 0.2479, 0.5], ["Ta", "1c", 0.5, 0.5, 0.5], ["V", "1d", 0, 0, 0.5], ["S", "4j", 0.2159, 0, 0.2827], ["S", "4k", 0.2738, 0.5, 0.2752]], "relaxed_in": "r²SCAN+rVV10", "starting_structure": "a calculated one from the Open Quantum Materials Database"}, "values": {"net_doping_per_cm3": [1e+18, 1e+19, 1e+20, 1e+21], "seebeck_coefficient_microvolt_per_K": {"300 K": [550, 358, 198, 73], "600 K": [681, 484, 292, 118], "900 K": [731, 532, 336, 146]}, "seebeck_coefficient_with_scattering_by_density_of_states_microvolt_per_K": {"300 K": [427, 236, 97, 46], "600 K": [573, 377, 198, 80], "900 K": [652, 454, 264, 106]}, "seebeck_coefficient_by_axis_microvolt_per_K": {"a": {"300 K": [552, 360, 198, 72], "600 K": [681, 483, 291, 115], "900 K": [727, 529, 332, 140]}, "c": {"300 K": [548, 356, 196, 74], "600 K": [683, 485, 294, 123], "900 K": [737, 539, 342, 155]}}, "conductivity_over_relaxation_time_1e18_per_ohm_m_s": {"300 K": [0.03, 0.3, 3.0, 29], "600 K": [0.029, 0.29, 2.9, 27], "900 K": [0.027, 0.27, 2.6, 24]}, "conductivity_over_relaxation_time_by_axis_1e18_per_ohm_m_s": {"a": {"300 K": [0.029, 0.29, 2.9, 28], "600 K": [0.028, 0.28, 2.8, 26], "900 K": [0.025, 0.25, 2.5, 23]}, "c": {"300 K": [0.032, 0.32, 3.1, 30], "600 K": [0.031, 0.31, 3.0, 29], "900 K": [0.029, 0.29, 2.9, 27]}}, "undoped_seebeck_coefficient_microvolt_per_K": {"900 K": 953}, "undoped_seebeck_coefficient_with_scattering_by_density_of_states_microvolt_per_K": {"900 K": 1035}, "undoped_seebeck_coefficient_by_axis_microvolt_per_K": {"a": {"900 K": 1037}, "c": {"900 K": 820}}, "undoped_conductivity_over_relaxation_time_1e18_per_ohm_m_s": {"900 K": 0.00016}, "undoped_conductivity_over_relaxation_time_by_axis_1e18_per_ohm_m_s": {"a": {"900 K": 0.00015}, "c": {"900 K": 0.00019}}, "undoped_carriers_of_each_sign_per_cm3": {"900 K": 5500000000000000.0}, "fermi_level_below_the_valence_band_top_eV": {"300 K": [-0.08, -0.02, 0.05, 0.19], "600 K": [-0.25, -0.13, 0.0, 0.17], "900 K": [-0.44, -0.26, -0.08, 0.15]}, "conductivity_mass_in_electron_masses": {"300 K": [0.93, 0.94, 0.95, 0.99], "600 K": [0.98, 0.98, 0.99, 1.1], "900 K": [1.1, 1.1, 1.1, 1.2]}, "seebeck_mass_in_electron_masses": {"300 K": [1.6, 1.6, 2.0, 2.5], "600 K": [2.1, 2.2, 2.2, 2.2], "900 K": [2.1, 2.1, 2.1, 2.0]}, "highest_power_factor_over_relaxation_time_1e10_W_per_m_K2_s": {"300 K": 17, "600 K": 40, "900 K": 53}, "doping_at_that_power_factor_per_cm3": {"300 K": 5e+20, "600 K": 6e+20, "900 K": 7e+20}, "seebeck_coefficient_at_that_power_factor_microvolt_per_K": {"300 K": 104, "600 K": 151, "900 K": 174}, "gap_of_these_bands_eV": 1.84}, "ground_state": {"method": "r²SCAN+rVV10", "program": "dft", "energy_above_hull_meV_per_atom": 46, "magnetic_order": "none"}, "notes_on_the_results": {"notes": ["The bands are r²SCAN's, corrected by a fit to HSE06's own levels at 35 k-points. Near the edges the fit misses a point that is left out of it by about 3 meV, on average.", "The bands have a gap of 1.84 eV, against a gap of 0.97 eV in r²SCAN with spin–orbit coupling.", "Within 0.3 eV of their top, the valence bands have maxima at Z (one valley), at Z (one valley, shared by 2 bands, 0.06 eV lower) and at A (one valley, 0.18 eV lower). Valleys with a barrier of under 15 meV between them count as one. Where two bands cross, the interpolation can make the crossing look like a valley.", "The sums count the calculated bands' states within 1.2 eV of the band edges, with BoltzTraP2's limit on the Fermi function's argument (fd._FD_XMAX) set to 60. For the second set, our script finds the mean squared velocity at each energy in bins of 0.005 meV, on up to eight randomly shifted k-meshes.", "BoltzTraP2 interpolated the bands from 370 k-points that symmetry leaves distinct, and misses further points near the edges by about 1 meV. The crystal's lattice planes lie up to 8.4 Å apart, so each k-point near a band edge was put on a line of 20 across the zone, at right angles to those planes. As a check, the sums were repeated with lines of half as many, with other random shifts. That changes the given tables of Seebeck coefficients and conductivities by 2% or less, with a coefficient's size taken as at least 86 μV/K and at most 500.", "The undoped values hang on the gap, and the coefficient above all on the assumption that electrons and holes have the same relaxation time. At 900 K they hold only for a perfect crystal, since a real one's defects can outnumber so few carriers. At 300 and 600 K so few carriers cross the gap that they aren't given."]}, "run_times": {"this_property": ["r²SCAN single point, 2 runs (16 atoms): 15 s (24 k-points) and 42 s (175 k-points) on 4 vCPUs (AMD EPYC).", "r²SCAN single point with band energies (16 atoms, 24 k-points, bands at 59 k-points): 20 s on 16 vCPUs (AMD EPYC).", "r²SCAN single point with band energies (16 atoms, 24 k-points, bands at 24 k-points): 28 s on 4 vCPUs (AMD EPYC).", "r²SCAN+SOC single point with band energies, 5 runs (16 atoms, 24 k-points): from 30 s (bands at 9 k-points) to 2.1 min (bands at 67 k-points) on 16 vCPUs (Intel Xeon), summing to 5.9 min.", "Gaussian-process model of a hybrid's correction to the bands, 3 runs: 1 to 2 s each on 4 vCPUs (AMD EPYC), summing to 5 s.", "HSE06+SOC single point with band energies, 3 runs (16 atoms, 8 k-points, light settings): from 3.4 min (bands at 9 k-points) to 4.0 min (bands at 12 k-points) on 32 vCPUs (Intel Xeon), summing to 11 min.", "r²SCAN+SOC single point with band energies, 4 runs (16 atoms, 24 k-points): from 1.8 min to 3.7 min (both of those: bands at 68 k-points) on 16 vCPUs (Intel Xeon), summing to 11 min.", "BoltzTraP2, band interpolation and Boltzmann transport, 2 runs (16 atoms, 26 bands): 19 s (370 irreducible k-points) and 19 s (160 irreducible k-points) on 4 vCPUs (AMD EPYC).", "BoltzTraP2, band interpolation and search for valleys (16 atoms, 26 bands, 106 irreducible k-points): 3 s on 4 vCPUs (AMD EPYC).", "Together these used 11 vCPU-hours."]}}